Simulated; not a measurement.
{"formula": "Ca2Mg2As2O", "space_group": "I4/mmm", "property": "dielectric response", "method": {"name": "r²SCAN perturbation theory, at 0 K", "program": "dft", "known_error": "In our tests against measurements, in r²SCAN, electronic permittivities of main-group and closed-shell compounds were typically 4% too high (65 crystals), and static ones under 20 were 4% off (85, mostly measured at room temperature)."}, "notes": ["In our tests on crystals that have gaps under 1.5 eV and no Pb or Bi, the electronic permittivity was up to 40% off.", "The indices and the reflectance, at normal incidence, hold well below the gap and above the vibrations, and the polarisability is by Clausius and Mossotti's relation. A single permittivity is a mean over directions, and the single index and the reflectance follow from the mean electronic permittivity. The principal indices are listed lowest first, and the birefringence is their spread.", "Tensors have x along a and y in the plane of a and b, and a Born tensor is that of the atom at its site's listed position, with a row for each direction of the field.", "The listed frequencies are harmonic, at Γ and transverse, with each degenerate set given once. Stability away from Γ wasn't calculated.", "The remaining notes are on the crystal's structure and ground state.", "The gap in r²SCAN is typically 20 to 30% too narrow, by our tests."], "caution": "Some of these results are doubtful; see the notes after them.", "values": {"static_permittivity": 18.2, "electronic_permittivity": 7.52, "ionic_permittivity": 10.7, "refractive_index": 2.74, "principal_refractive_indices": [2.688, 2.77, 2.77], "birefringence": 0.083, "reflectance_below_the_gap": 0.217, "electronic_polarisability_Å3_per_formula_unit": 21.7, "static_permittivity_tensor": [[17.9, 0, 0], [0, 17.9, 0], [0, 0, 18.9]], "electronic_permittivity_tensor": [[7.67, 0, 0], [0, 7.67, 0], [0, 0, 7.22]], "born_charges_e": [{"site": "Ca", "mean": 2.31, "tensor": [[2.42, 0, 0], [0, 2.42, 0], [0, 0, 2.09]]}, {"site": "Mg", "mean": 2.26, "tensor": [[2.81, 0, 0], [0, 1.59, 0], [0, 0, 2.39]]}, {"site": "As", "mean": -3.04, "tensor": [[-3.1, 0, 0], [0, -3.1, 0], [0, 0, -2.93]]}, {"site": "O", "mean": -3.06, "tensor": [[-3.04, 0, 0], [0, -3.04, 0], [0, 0, -3.09]]}], "infrared_active_frequencies_cm-1": [165, 172, 183, 252, 317, 404, 422], "permittivity_that_each_adds": [3.26, 0.69, 4.75, 0.06, 0.51, 0.58, 0.86], "other_optical_frequencies_cm-1": [113, 170, 195, 200, 214], "highest_polar_longitudinal_frequency_cm-1": 468}, "structure": {"cell": {"a": 4.208, "c": 14.993}, "sites": [["Ca", "4e", 0, 0, 0.1655], ["Mg", "4c", 0, 0.5, 0], ["As", "4e", 0, 0, 0.3698], ["O", "2a", 0, 0, 0]], "relaxed_in": "r²SCAN", "starting_structure": "a calculated one, made by putting other elements into a structure from the Materials Project or the Crystallography Open Database and relaxing it with the learned potential PET-OMat"}, "ground_state": {"method": "r²SCAN", "program": "dft", "energy_above_hull_meV_per_atom": 12, "magnetic_order": "none"}, "notes_on_the_results": {"notes": ["The k-mesh may be coarse for the vibrations. It wasn't refined further, since a small error in their forces would change the static permittivity by under 4%.", "The least direct gap is only 1.49 eV in r²SCAN, whose gaps are usually too narrow, so the electronic permittivity and the figures that grow with it may be too large. In our tests r²SCAN's ε∞ was 7% above measurement in GaAs, but 29% in Cu₂O, whose band edge has d states.", "Of the 10.7 that the ions add to the mean permittivity, 4.75 comes from the vibration at 183 cm⁻¹ (kinetic energy 52% Ca and 43% As) and 3.26 from that at 165 cm⁻¹ (45% As and 45% Ca). The polar vibrations' mean frequency, weighted by what each adds and taken over inverse squares, is 189 cm⁻¹.", "The lowest optical vibration's kinetic energy is 79% As and 21% Ca, and the highest one's 75% O and 25% Mg.", "The structure's symmetry forbids piezoelectricity."]}, "run_times": {"this_property": ["r²SCAN DFPT Γ-point phonons, permittivity and Born charges with their ground state (7 atoms, 243 k-points, 576-point k-mesh for the density and further k-points of its own for the field's response): 43 s on 16 vCPUs (AMD EPYC)."]}}